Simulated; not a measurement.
{"formula": "BaCu2Sb2", "space_group": "P4/nmm", "property": "orbital make-up of the electronic states", "method": {"name": "r²SCAN, with Löwdin's projections of the states", "program": "our DFT code", "known_error": "In our tests on 61 crystals, our DFT code and VASP agreed within 0.05 eV on a centre and 1 point on a share nine times in ten, but another choice of orbitals often changes a share by 10 to 60% of itself, and typically moves a centre by 0.1 eV, or by 0.3 for an early metal's d and 0.7 for a metal's p."}, "notes": ["Our DFT code projects the states on free atoms' orbitals, made orthogonal by Löwdin's method, and our own script averages over energy, so counts and shares are approximate.", "A shell's centre is the mean energy of the middle 80% of its filled states, over all its element's atoms, and its marks are the means around their 10% and 90% points. Its count includes its share of the bonds, so a formally empty shell has one too.", "Energies are from the Fermi level, and states are counted down to −12 eV, or −17 for Ba 5p, Sb 5s and Sb 5p. A shell may have gaps between its marks, so its centre is a mean and needn't be a level. Weight in a distant band can pull a mark far out, and the centre too.", "Densities of states are of both spins, and are converged to about 5%, except beside narrow peaks and in dips. Those at the Fermi level are averaged over about 0.1 eV, so beside a steep edge they take in its tail.", "The rest of the states lies in shells that aren't named, such as most elements' outer s, or in no orbital, as between the atoms. Most metals' empty p shells aren't projected on, so their neighbours' counts and shares take in part of that weight.", "The empty d shell of Ba is projected on for the shares, and not for the counts.", "The d shell of Ba is wide enough to take in part of the neighbours' states, so its weight at the Fermi level can be too high.", "These states are calculated without spin–orbit coupling, which would split Ba 5p and Sb 5p."], "values": {"filled_shells": {"Ba 5p": {"electrons_per_atom": 6.0, "centre_eV": -13.56, "lower_mark_eV": -13.7, "upper_mark_eV": -12.7}, "Cu 3d": {"electrons_per_atom": 9.8, "centre_eV": -2.95, "lower_mark_eV": -3.8, "upper_mark_eV": -2.0}, "Sb 5s": {"electrons_per_atom": 1.8, "centre_eV": -9.4, "lower_mark_eV": -11.1, "upper_mark_eV": -4.4}, "Sb 5p": {"electrons_per_atom": 4.1, "centre_eV": -2.89, "lower_mark_eV": -5.6, "upper_mark_eV": -0.6}}, "states_at_the_fermi_level_per_eV_per_atom": 0.32, "mean_states_per_eV_per_atom_in_ranges_from_the_fermi_level": {"−1.5 to 0 eV": 0.53, "−0.3 to 0 eV": 0.39, "0 to 0.3 eV": 0.28, "0 to 1.5 eV": 0.19}, "shares_at_the_fermi_level_percent": {"Sb 5p": 59, "Cu 3d": 19, "Ba 5d": 11, "Sb 5s": 4, "the rest": 7}, "states_at_the_fermi_level_per_eV_per_atom_of_its_element": {"Ba 5d": 0.17, "Cu 3d": 0.15, "Sb 5s": 0.032, "Sb 5p": 0.47}}, "structure": {"origin_choice": 2, "cell": {"a": 4.695, "c": 10.714}, "sites": [["Ba", "2c", 0.25, 0.25, 0.239], ["Cu", "2a", 0.75, 0.25, 0], ["Cu", "2c", 0.25, 0.25, 0.6265], ["Sb", "2b", 0.75, 0.25, 0.5], ["Sb", "2c", 0.25, 0.25, 0.8745]], "relaxed_in": "r²SCAN", "starting_structure": "a calculated one from the Materials Project"}, "ground_state": {"method": "r²SCAN", "program": "our DFT code", "energy_above_hull_meV_per_atom": 0, "magnetic_order": "none"}, "notes_on_the_results": {"notes": ["Within 1.5 eV of the Fermi level the density of states, per eV and atom and averaged over about 0.1 eV, is highest (0.71) at −1.40 eV. Within 1.5 eV of the Fermi level it is lowest (0.11) at +0.90 eV."]}, "run_times": {"this_property": ["Our DFT code, r²SCAN single point with density of states, 2 runs (10 atoms, 256 k-points, 1,176-point k-mesh for the density of states): 17 s each on 16 vCPUs (AMD EPYC).", "Of these, the runs added for the analysis of the shells used 4.5 vCPU-minutes.", "Of these, the runs added for the analysis of the Fermi level used 4.5 vCPU-minutes."]}}